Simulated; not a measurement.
{"formula": "Tl2(IO3)3", "space_group": "P-1", "property": "spin–orbit splittings at the band edges", "method": {"name": "r²SCAN with spin–orbit coupling", "program": "dft", "known_error": "In our tests on 11 semiconductors with no atom heavier than tellurium, r²SCAN's split-off energies were typically 5% under the measured ones (in Carrier and Wei, arXiv:cond-mat/0403409), while its gaps are usually too narrow, and its spin splittings have had only one test against measurement (Sakano et al., arXiv:1205.3005)."}, "notes": ["The bands, and so the gap, were made self-consistent with spin–orbit coupling, with no atom moved.", "The crystal has an inversion, which with time reversal keeps every level twofold, so no band's spins are split.", "Coordinates of k are in the reciprocal axes of the conventional cell.", "The remaining notes are on the crystal's structure and ground state.", "The gap in r²SCAN is typically 20 to 30% too narrow, by our tests."], "structure": {"cell": {"a": 7.129, "b": 7.147, "c": 10.664, "alpha": 87.61, "beta": 72.51, "gamma": 72.22}, "sites": [["Tl", "1a", 0, 0, 0], ["Tl", "1e", 0.5, 0.5, 0], ["Tl", "2i", 0.1652, 0.0381, 0.5979], ["I", "2i", 0.034, 0.5246, 0.8108], ["I", "2i", 0.4129, 0.4474, 0.3686], ["I", "2i", 0.4463, 0.9645, 0.1926], ["O", "2i", 0.0426, 0.5487, 0.3213], ["O", "2i", 0.081, 0.2112, 0.1817], ["O", "2i", 0.1577, 0.5466, 0.0491], ["O", "2i", 0.2859, 0.1461, 0.8118], ["O", "2i", 0.3219, 0.8375, 0.326], ["O", "2i", 0.3384, 0.5608, 0.61], ["O", "2i", 0.4145, 0.1987, 0.4112], ["O", "2i", 0.4335, 0.827, 0.0536], ["O", "2i", 0.4665, 0.6195, 0.8097]], "relaxed_in": "r²SCAN", "starting_structure": "a calculated one from the Materials Project"}, "values": {"r²SCAN_gap_without_the_coupling_eV": 2.27, "r²SCAN_gap_with_the_coupling_eV": 2.26, "valence_top_at": "zone-boundary point k = (0, 0, 0.5)", "conduction_bottom_at": "near k = (0.27, −0.22, 0.54)", "valence_spin_splitting_meV": 0, "valence_spin_splitting_coefficient_α_eV_Å": 0, "conduction_spin_splitting_meV": 0, "conduction_spin_splitting_coefficient_α_eV_Å": 0}, "ground_state": {"method": "r²SCAN", "program": "dft", "energy_above_hull_meV_per_atom": 0, "magnetic_order": "none"}, "notes_on_the_results": {"notes": ["Without the coupling, neither edge is a threefold level that lies clear of the other bands, so no split-off energy is given."]}, "run_times": {"this_property": ["r²SCAN+SOC single point with band energies (28 atoms, 24 k-points, with a search for the band edges over many further k-points): 55 s on 16 vCPUs (AMD EPYC)."]}}